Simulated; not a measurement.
{"material": "amorphous Hf₆₁Ta₃₉ oxide", "family": "amorphous high-κ oxides", "design": {"base": "Hf", "second": "Ta", "second_percent": 39, "third": null, "third_percent": 0, "fourth": null, "fourth_percent": 0, "nitrogen": 0}, "nominal_atomic_percent": {"Hf": 19.09, "O": 68.7, "Ta": 12.21}, "method": "One cell of this glass, which learned potentials quenched from the melt and DFT then relaxed. One cell's values scatter about the glass's. Springs kept the hot anions from pairing. So fast a quench leaves more disorder than a real glass has, and the composition may really crystallise or unmix. VASP then calculated the cells in r²SCAN+rVV10 at one k-point, without spin. A cell counts as relaxed if no force is over 0.15 eV/Å. A learned potential proposes how the ions follow a strain or a field, and directions in which it slides are pinned. That can leave one cell's modulus a fifth too high. The moduli are Voigt's averages, an upper bound. Neighbours are counted within 1.32 times the cation's usual distance to its three nearest anions, and their means are over the cations. The mean bond length averages each kind of bond's median. The formation energy is from the elements' crystals and molecules, whose runs had their own cutoff and k-meshes, with no correction. The electrons' responses are plain r²SCAN's. The spectrum is of independent electrons on a finer mesh, with the empty bands raised by HSE06's shift. Tauc's line is fitted where α is 30,000 to 200,000 per cm, and no gap is given where it ends well below the cells' lowest transitions. The index is at 633 nm, from ε∞ in a finite field, with that spectrum's dispersion.", "check_against_measurements": {"summary": "Against measurements on dense films and bulk glasses of oxides and oxynitrides, this method's mean error, and its root-mean-square error in a change, were: density 1% low and 5% (45 cases); Young's modulus 18% low and 21% (29 cases); index 1% high and 3% (34 cases); dielectric constant κ 3% low and 37% (76 cases); Tauc gap 13% low and 23% (31 cases, and 1 with no value). Over amorphous materials of all sorts, they were 1% high and 2% for 50 bond lengths, and 1% high and 13% for 53 coordination numbers. No formation energy or thermal conductivity was compared.", "properties": {"density": {"bar": "met", "least_change_taken_as_resolved": "12%"}, "Young's modulus": {"bar": "missed, with an error in a change of 21% (23% among films), against a bar of 11% and 64% for predicting no change", "least_change_taken_as_resolved": "26%"}, "refractive index": {"bar": "missed, with an error in a change of 4.1% among films, against a bar of 3.5% and 19% for predicting no change", "least_change_taken_as_resolved": "7%"}, "dielectric constant κ": {"bar": "missed, with an error in a change of 37% (45% among films), against a bar of 15% and 90% for predicting no change", "least_change_taken_as_resolved": "57%"}, "Tauc gap": {"bar": "missed, with an error in a change of 23%, against a bar of 9% and 39% for predicting no change", "least_change_taken_as_resolved": "26%"}, "mean bond length": {"bar": "missed, with an error in a change of 2.7% among films, against a bar of 2% and 22% for predicting no change", "least_change_taken_as_resolved": "4%"}, "mean coordination number": {"bar": "missed, with an error in a change of 13% (15% among films), against a bar of 10% and 69% for predicting no change", "least_change_taken_as_resolved": "17%"}}}, "atoms_in_the_cell": {"Hf": 19, "O": 68, "Ta": 12}, "density_g_per_cm3": 8.646, "youngs_modulus_gpa": 148.842, "mean_coordination": 6.194, "mean_bond_length_angstrom": 2.069, "formation_energy_ev_per_atom": -3.437, "static_dielectric_constant": 17.341, "refractive_index": 2.089, "tauc_gap_ev": 4.98, "bulk_modulus_gpa": 130.3, "shear_modulus_gpa": 56.826, "electronic_dielectric_constant": 4.218, "hse06_gap_between_levels_at_gamma_ev": 4.779, "failures": [], "structure_from_the_learned_potential": {"cubic_cell_side_angstrom": 10.889, "positions_angstrom": {"Hf": [[0.784, 6.516, 6.235], [5.353, 4.167, 5.311], [0.819, 5.024, 0.211], [0.113, 2.611, 8.219], [0.928, 9.775, 3.807], [10.585, 6.206, 3.074], [6.803, 7.186, 3.162], [2.421, 1.424, 6.298], [8.266, 1.447, 1.174], [4.815, 1.721, 2.225], [3.312, 4.432, 8.435], [8.493, 4.893, 5.169], [2.624, 10.676, 9.755], [4.39, 5.266, 0.745], [2.803, 3.847, 3.288], [1.224, 1.514, 1.606], [0.825, 8.464, 0.947], [3.0, 9.07, 6.541], [8.104, 1.9, 6.931]], "O": [[4.477, 2.846, 9.323], [2.772, 10.851, 7.703], [2.812, 9.086, 0.298], [1.156, 6.554, 1.582], [4.233, 3.398, 1.219], [6.552, 5.676, 4.717], [4.815, 3.237, 3.622], [6.274, 8.987, 1.898], [2.587, 8.515, 2.841], [4.681, 0.106, 9.725], [9.978, 3.926, 4.009], [0.715, 0.931, 9.223], [2.06, 5.473, 7.316], [3.64, 5.105, 4.82], [6.002, 0.822, 3.852], [7.613, 8.685, 4.227], [2.861, 1.789, 2.822], [3.912, 7.46, 5.71], [4.795, 7.592, 3.25], [0.258, 1.103, 3.503], [10.075, 9.822, 4.843], [8.287, 10.748, 2.394], [10.7, 8.206, 2.836], [7.673, 5.245, 10.204], [2.239, 10.559, 5.177], [1.621, 8.059, 5.074], [0.281, 7.014, 10.244], [6.217, 5.587, 1.735], [9.306, 1.326, 8.497], [7.957, 5.233, 7.094], [8.968, 1.422, 4.904], [1.027, 10.332, 1.857], [9.714, 3.312, 6.602], [2.487, 1.216, 0.162], [4.729, 9.975, 5.865], [1.709, 2.964, 4.887], [5.011, 5.63, 9.58], [0.029, 3.961, 9.617], [4.336, 10.659, 1.887], [9.96, 6.3, 5.138], [6.211, 1.108, 7.619], [9.939, 5.262, 1.271], [6.7, 8.803, 10.104], [8.445, 5.844, 3.181], [3.979, 8.472, 8.402], [8.043, 3.363, 1.644], [6.259, 1.663, 0.561], [10.178, 1.328, 0.546], [0.798, 9.546, 9.887], [4.68, 7.436, 0.389], [9.73, 9.28, 0.38], [2.162, 2.829, 7.837], [1.392, 5.731, 4.18], [8.089, 7.372, 1.284], [10.228, 6.618, 7.671], [5.106, 4.562, 7.326], [0.409, 1.378, 6.439], [3.361, 5.665, 2.396], [2.694, 5.018, 10.305], [6.531, 6.989, 8.185], [7.199, 3.079, 8.661], [1.308, 8.236, 7.519], [9.495, 9.443, 8.556], [7.115, 3.143, 5.629], [7.489, 10.856, 6.012], [8.073, 0.109, 10.521], [1.283, 3.634, 1.735], [4.355, 2.052, 5.921]], "Ta": [[5.741, 1.594, 9.487], [4.174, 8.859, 1.72], [10.032, 10.84, 9.814], [6.774, 4.989, 8.441], [10.68, 2.381, 4.838], [10.757, 8.024, 8.713], [3.123, 6.899, 4.12], [7.762, 9.148, 0.706], [5.308, 7.659, 9.38], [8.036, 5.169, 1.15], [8.418, 10.376, 4.355], [5.626, 0.615, 5.686]]}}, "structure_relaxed_by_dft": {"cubic_cell_side_angstrom": 10.85, "positions_angstrom": {"Hf": [[0.772, 6.502, 6.227], [5.335, 4.145, 5.294], [0.816, 5.01, 0.208], [0.127, 2.615, 8.177], [0.924, 9.746, 3.784], [10.542, 6.181, 3.066], [6.768, 7.162, 3.168], [2.425, 1.425, 6.252], [8.244, 1.44, 1.185], [4.8, 1.699, 2.227], [3.306, 4.409, 8.417], [8.466, 4.889, 5.157], [2.626, 10.625, 9.703], [4.376, 5.251, 0.739], [2.818, 3.832, 3.238], [1.229, 1.502, 1.588], [0.829, 8.432, 0.945], [2.975, 9.048, 6.518], [8.08, 1.88, 6.891]], "O": [[4.463, 2.833, 9.323], [2.759, 10.825, 7.659], [2.8, 9.042, 0.286], [1.155, 6.523, 1.59], [4.165, 3.394, 1.259], [6.526, 5.67, 4.713], [4.822, 3.212, 3.612], [6.245, 8.931, 1.892], [2.552, 8.466, 2.818], [4.684, 0.083, 9.678], [9.952, 3.939, 3.979], [0.728, 0.937, 9.176], [2.034, 5.434, 7.295], [3.624, 5.071, 4.801], [6.017, 0.814, 3.826], [7.591, 8.645, 4.231], [2.85, 1.76, 2.82], [3.883, 7.41, 5.741], [4.766, 7.58, 3.27], [0.25, 1.093, 3.474], [10.06, 9.786, 4.866], [8.273, 10.676, 2.376], [10.65, 8.187, 2.824], [7.649, 5.257, 10.156], [2.244, 10.537, 5.134], [1.614, 8.051, 5.057], [0.276, 6.98, 10.221], [6.186, 5.574, 1.741], [9.281, 1.335, 8.455], [7.944, 5.215, 7.084], [8.934, 1.416, 4.876], [1.032, 10.298, 1.834], [9.694, 3.317, 6.551], [2.5, 1.204, 0.149], [4.715, 9.914, 5.822], [1.708, 2.958, 4.847], [5.001, 5.609, 9.547], [0.012, 3.942, 9.591], [4.319, 10.613, 1.877], [9.912, 6.304, 5.126], [6.196, 1.108, 7.582], [9.908, 5.23, 1.271], [6.689, 8.768, 10.057], [8.408, 5.828, 3.167], [3.913, 8.486, 8.398], [7.999, 3.351, 1.629], [6.221, 1.656, 0.584], [10.149, 1.312, 0.546], [0.788, 9.514, 9.842], [4.673, 7.406, 0.384], [9.696, 9.254, 0.361], [2.168, 2.815, 7.803], [1.378, 5.725, 4.184], [8.081, 7.341, 1.273], [10.179, 6.565, 7.666], [5.08, 4.522, 7.305], [0.41, 1.378, 6.407], [3.353, 5.662, 2.387], [2.689, 5.018, 10.27], [6.456, 6.966, 8.106], [7.165, 3.059, 8.652], [1.279, 8.203, 7.486], [9.433, 9.422, 8.517], [7.104, 3.138, 5.608], [7.475, 10.801, 6.006], [8.024, 0.135, 10.479], [1.277, 3.618, 1.724], [4.355, 2.046, 5.894]], "Ta": [[5.741, 1.582, 9.466], [4.153, 8.813, 1.718], [10.001, 10.817, 9.763], [6.742, 4.97, 8.417], [10.652, 2.385, 4.809], [10.688, 7.994, 8.691], [3.103, 6.869, 4.13], [7.743, 9.124, 0.71], [5.277, 7.657, 9.333], [8.007, 5.169, 1.15], [8.406, 10.333, 4.347], [5.617, 0.598, 5.664]]}}, "run_times": ["melt and quench on the learned potential PET-MAD-S 1.6, 3 runs (99 atoms): 5,055 to 5,628 s each on 4 vCPUs (Intel Xeon).", "r²SCAN+rVV10 relaxation in VASP, 6 runs (99 atoms): 286 to 4,307 s each on 16 vCPUs (AMD EPYC, Intel Xeon).", "r²SCAN response to a field in VASP, 4 runs (99 atoms): 1,259 to 1,703 s each on 16 vCPUs (AMD EPYC, Intel Xeon).", "r²SCAN+rVV10 force constants in VASP, 4 runs (99 atoms): 505 to 737 s each on 16 vCPUs (AMD EPYC, Intel Xeon).", "r²SCAN+rVV10 elastic constants in VASP, 6 runs (99 atoms): 683 to 1,536 s each on 16 vCPUs (AMD EPYC, Intel Xeon).", "HSE06 levels in VASP, 4 runs (99 atoms): 169 to 373 s each on 16 vCPUs (AMD EPYC, Intel Xeon).", "r²SCAN optical spectrum in VASP, 4 runs (99 atoms): 497 to 955 s each on 16 vCPUs (AMD EPYC).", "melt and quench on the learned potential PET-MAD-S 1.6 (with VASP's single points, to correct its pressure), 3 runs (99 atoms): 6,844 to 7,559 s each on 4 vCPUs (AMD EPYC)."]}